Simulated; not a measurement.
{"formula": "Ba2CuAu6Bi", "space_group": "C2/m", "property": "Mössbauer parameters", "of": {"nucleus": "197Au"}, "method": {"name": "r²SCAN", "program": "dft", "known_error": "Those of linear gold(I) were 11 to 38% too small, and those of square-planar gold(III) up to 1.9 mm/s off, most of all where the measured one is near zero."}, "notes": ["Spin–orbit coupling is left out, which can move the gradients at and beside Au and Bi. In our tests it moved some heavy elements' by next to nothing, and Bi's in Bi₂Se₃ by over half.", "The line was fitted to shifts from −1.47 to +2.45 mm/s, so one outside that range may be further off."], "values": {"sites": {"Au1": {"isomer_shift_mm_per_s": null, "quadrupole_splitting_mm_per_s": -2.41, "Vzz_1e21_V_per_m2": -22.7, "asymmetry": 0.04, "Vzz_axis": "at 34° to its shortest bond (to Cu)"}, "Au2": {"isomer_shift_mm_per_s": null, "quadrupole_splitting_mm_per_s": -2.46, "Vzz_1e21_V_per_m2": -23.2, "asymmetry": 0.04, "Vzz_axis": "at 35° to its shortest bond (to Cu)"}}}, "structure": {"cell": {"a": 13.789, "b": 5.592, "c": 9.461, "beta": 134.66}, "sites": [["Ba", "4i", 0.2485, 0, 0.7865], ["Cu", "2a", 0, 0, 0], ["Au", "4i", 0.242, 0, 0.3967], ["Au", "8j", 0.0061, 0.2506, 0.2321], ["Bi", "2d", 0, 0.5, 0.5]], "relaxed_in": "r²SCAN", "starting_structure": "a calculated one from the Alexandria database"}, "ground_state": {"method": "r²SCAN", "program": "dft", "energy_above_hull_meV_per_atom": 122, "magnetic_order": "none"}, "notes_on_the_results": {"notes": ["The parameters are for atoms at rest. Velocities are for the γ ray of 77.3 keV. The splitting has the sign of eQVzz, for the ground level's tabulated quadrupole moment Q of +547 mb (Stone, IAEA, INDC(NDS)-0833, 2021). A site's number counts its element's sites in the structure's order.", "At Au1 the isomer shift comes out as +3.70 mm/s.", "At Au2 the isomer shift comes out as +3.34 mm/s.", "By Löwdin's projections in the DFT code, Au1's d orbitals hold 9.76 electrons, and dxy + dx²−y² − (dxz + dyz)/2 − dz² is +0.03, with z along the axis of Vzz; Au2's d orbitals hold 9.73 electrons, and dxy + dx²−y² − (dxz + dyz)/2 − dz² is +0.05, with z along the axis of Vzz. These counts move charge from anions to cations, so they compare only between sites with like neighbours, and to about 0.03 electron. A positive imbalance makes Vzz more positive, but uneven p orbitals, which aren't counted, often outweigh it.", "The isomer shift is against a source in Pt, from the density at the nucleus by a straight line that is fitted to the measured shifts of 12 sites. It misses those by nearly a fifth of their range, so the shift isn't given as a value."]}, "run_times": {"this_property": ["r²SCAN single point with electric field gradients (10 atoms, 1,620 k-points): 57 s on 16 vCPUs (Intel Xeon).", "r²SCAN single point with electric field gradients on a coarser k-mesh as a check (10 atoms, 768 k-points): 62 s on 16 vCPUs (Intel Xeon).", "r²SCAN single point (10 atoms, 360 k-points): 26 s on 16 vCPUs (Intel Xeon).", "Together these used 39 vCPU-minutes."]}}